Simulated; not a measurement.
{"formula": "AuSn", "space_group": "P6_3/mmc", "property": "relaxed structure and ground state", "method": {"name": "PBEsol", "program": "dft", "in_general": "The crystal is relaxed with density functional theory in a plane-wave PAW code, using PBEsol, a GGA functional, with spin. DFT starts from a learned potential's guess (PET-MAD or PET-OMat) where that lies near the starting structure, and from the starting structure too where the guess goes far. A few collinear magnetic orders are tried wherever a moment survives, and the relaxation keeps the starting symmetry unless such an order lowers it. All this is at 0 K, for perfectly ordered crystals, without zero-point energy, spin–orbit coupling, a Hubbard U or long-range dispersion forces."}, "structure": {"cell": {"a": 4.333, "c": 5.549}, "sites": [["Au", "2a", 0, 0, 0], ["Sn", "2c", "1/3", "2/3", 0.25]], "relaxed_in": "PBEsol", "starting_structure": "a measured one from the Crystallography Open Database", "before_relaxation": {"space_group": "P6_3/mmc", "cell": {"a": 4.323, "c": 5.523}, "sites": [["Au", "2a", 0, 0, 0], ["Sn", "2c", "1/3", "2/3", 0.25]]}}, "values": {"volume_Å3_per_atom": 22.56, "density_g_per_cm3": 11.62, "formation_energy_eV_per_atom": -0.197, "band_gap_eV": 0.0, "magnetic_order": "none"}, "measured": ["Measured at an unlisted temperature: a = 4.323 Å and c = 5.523 Å (Zeitschrift für Physikalische Chemie, Abteilung B: Chemie der Elementarprozesse, Aufbau der Materie 14, 91, 1931; COD 1510301). Cells that old were often given in kX units, and so may be 0.2% too short. The relaxed volume is 0.9% larger."], "notes_on_the_results": {"notes": ["Relaxed AuSn: space group P6_3/mmc, 4 atoms in the primitive cell, 22.56 Å³ per atom, 11.62 g/cm³", "Neighbours: Au has 2 Au at 2.77 Å and 6 Sn at 2.86 Å. Sn has 6 Au at 2.86 Å. The shortest Sn–Sn distance is 3.74 Å.", "Formation energy: −0.197 eV per atom, from fcc Au (space group Fm-3m) and white Sn (space group I4_1/amd; PBEsol puts this form 26 meV per atom lower than grey Sn).", "Magnetism: no moments. No lower state came from starting with parallel spins.", "Band gap (PBEsol): none, so it is a metal. The density of states at the Fermi level, averaged over about 0.1 eV, is 0.33 per eV per atom."]}, "run_times": {"this_calculation": ["PBEsol single point, 4 runs (4 atoms): from 4 s (448 k-points, light settings) to 5 s (448 k-points, spin-polarised, light settings) on 4 vCPUs (AMD EPYC), summing to 18 s.", "PBEsol relaxation, 2 runs (4 atoms, 5 steps): 7 s (567 k-points) and 16 s (2,700 k-points) on 4 vCPUs (AMD EPYC).", "PBEsol single point with band energies (4 atoms, 567 k-points, bands at 201 k-points): 11 s on 4 vCPUs (AMD EPYC).", "Together these used 3.5 vCPU-minutes."]}}